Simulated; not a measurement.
{"formula": "Mg2CrV3O8", "space_group": "R-3", "property": "orbital make-up of the electronic states", "method": {"name": "r²SCAN+U (U = 1 eV on Cr and 1 eV on V), with Löwdin's projections of the states", "program": "our DFT code", "known_error": "In our tests on eleven compounds of Cr to Ni, VASP's U, which acts on other orbitals than our DFT code's, gave the d states 1 to 9 points more of the valence edge, in one made the lowest empty state another band's, and moved the d states' centre up by up to 0.4 eV and the anion's p down by up to 0.6 in the five where those were compared, while another choice of orbitals often changes a share by 10 to 60% of itself."}, "notes": ["Our DFT code projects the states on free atoms' orbitals, made orthogonal by Löwdin's method, and our own script averages over energy, so counts and shares are approximate.", "A shell's centre is the mean energy of the middle 80% of its filled states, over all its element's atoms, and its marks are the means around their 10% and 90% points. Its count includes its share of the bonds, so a formally empty shell has one too.", "What a shell has below the lowest energy that is counted, as in the 2s bands of N, O and F, is left out, so its count can be short.", "Energies are from the valence-band top, and states are counted down to −12 eV. A shell may have gaps between its marks, so its centre is a mean and needn't be a level. Weight in a distant band can pull a mark far out, and the centre too.", "The U lowers the filled states of the shell that it acts on and raises the empty ones, so these figures depend on its size.", "The shares of the highest filled and the lowest empty state are means over any states that are degenerate with them. Those within 0.3 eV can differ, since a flatter band nearby can outweigh that state.", "The rest of the states lies in shells that aren't named, such as most elements' outer s, or in no orbital, as between the atoms. Most metals' empty p shells aren't projected on, so their neighbours' counts and shares take in part of that weight.", "The remaining notes are on the crystal's structure and ground state.", "In our tests on oxides, the gap in r²SCAN with a U missed measured ones by 0.5 eV on average, and was about as often too wide as too narrow.", "r²SCAN+U can choose the wrong magnetic order, or give one to a crystal that really has none.", "With a U, an order of the d orbitals can distort a crystal far more than it really does."], "caution": "The crystal's structure or ground state is in some doubt; see the notes after the results.", "structure": {"cell": {"a": 5.946, "c": 14.558}, "sites": [["Mg", "6c", 0, 0, 0.3745], ["Cr", "3a", 0, 0, 0], ["V", "9d", 0.5, 0, 0.5], ["O", "6c", 0, 0, 0.2388], ["O", "18f", 0.0274, 0.5053, 0.7516]], "relaxed_in": "r²SCAN+U (U = 1 eV on Cr and 1 eV on V)", "starting_structure": "a guess, made by putting other elements into another crystal's structure, and relaxing or resizing it with learned potentials"}, "values": {"filled_shells": {"Cr 3d": {"electrons_per_atom": 4.1, "centre_eV": -3.14, "lower_mark_eV": -6.2, "upper_mark_eV": -1.3}, "V 3d": {"electrons_per_atom": 3.1, "centre_eV": -2.59, "lower_mark_eV": -6.1, "upper_mark_eV": -0.3}, "O 2p": {"electrons_per_atom": 5.2, "centre_eV": -4.58, "lower_mark_eV": -6.2, "upper_mark_eV": -2.8}}, "shares_within_0.3_eV_of_the_valence_band_top_percent": {"V 3d": 75, "O 2p": 22, "Cr 3d": 1, "the rest": 2}, "shares_within_0.3_eV_of_the_conduction_band_bottom_percent": {"V 3d": 86, "O 2p": 11, "Cr 3d": 1, "the rest": 2}, "shares_of_the_highest_filled_state_percent": {"V 3d": 74, "O 2p": 22, "the rest": 4}, "shares_of_the_lowest_empty_state_percent": {"V 3d": 85, "O 2p": 11, "Cr 3d": 2, "the rest": 2}, "other_spins_edge_below_the_valence_band_top_eV": 1.21, "other_spins_edge_above_the_conduction_band_bottom_eV": 0.72, "top_and_bottom_have_opposite_spins": false}, "ground_state": {"method": "r²SCAN+U", "program": "our DFT code", "energy_above_hull_meV_per_atom": 2, "magnetic_order": "ferrimagnetic"}, "notes_on_the_results": {"notes": ["The remaining notes are on the crystal's structure and ground state.", "The crystal's structure is within 0.1 Å of space group R-3m.", "The crystal's relaxation began in space group R-3m with 14 atoms in the primitive cell, and didn't keep that symmetry.", "The electrons with a U may settle in several states, and this is the lowest that a search found in this cell."]}, "run_times": {"this_property": ["Our DFT code, r²SCAN+U single point with density of states (14 atoms, 5×5×5 k-mesh, 12×12×12 k-mesh for the density of states, spin-polarised): 42 s on 16 vCPUs (AMD EPYC)."]}}